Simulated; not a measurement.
{"formula": "BaMn2P2", "space_group": "I4/mmm", "property": "dielectric response", "method": {"name": "PBEsol+U (U = 3.9 eV on Mn) perturbation theory, at 0 K, in its magnetic order", "program": "dft", "known_error": "In our tests of PBEsol on magnetic insulators, nearly all with a U, the electronic permittivity was typically 17% above the measured one (17 crystals, whose mean errors ran from 5 to 40%), and the static one typically 15% off, mostly too high, and at worst by about 43% (19, many measured at room temperature)."}, "notes": ["The indices and the reflectance, at normal incidence, hold well below the gap and above the vibrations, and the polarisability is by Clausius and Mossotti's relation. A single permittivity is a mean over directions, and the single index and the reflectance follow from the mean electronic permittivity. The principal indices are listed lowest first, and the birefringence is their spread.", "Tensors have x along a and y in the plane of a and b, and a Born tensor is that of the atom at its site's listed position, with a row for each direction of the field.", "The listed frequencies are harmonic, at Γ and transverse, with each degenerate set given once. Stability away from Γ wasn't calculated.", "The remaining notes are on the crystal's structure and ground state.", "r²SCAN can choose the wrong magnetic order, or give one to a crystal that really has none."], "caution": "Some of these results are doubtful; see the notes after them.", "values": {"static_permittivity": 24.9, "electronic_permittivity": 11.4, "ionic_permittivity": 13.5, "refractive_index": 3.38, "principal_refractive_indices": [3.352, 3.392, 3.392], "birefringence": 0.039, "reflectance_below_the_gap": 0.295, "electronic_polarisability_Å3_per_formula_unit": 20.2, "static_permittivity_tensor": [[26.5, 0, 0], [0, 26.5, 0], [0, 0, 21.7]], "electronic_permittivity_tensor": [[11.5, 0, 0], [0, 11.5, 0], [0, 0, 11.2]], "born_charges_e": [{"site": "Ba", "mean": 3.36, "tensor": [[3.12, 0, 0], [0, 3.12, 0], [0, 0, 3.83]]}, {"site": "Mn", "mean": 1.21, "tensor": [[1.6, 0, 0], [0, 1.6, 0], [0, 0, 0.45]]}, {"site": "P", "mean": -2.89, "tensor": [[-3.16, 0, 0], [0, -3.16, 0], [0, 0, -2.36]]}], "infrared_active_frequencies_cm-1": [68, 106, 263, 291], "permittivity_that_each_adds": [6.95, 3.04, 3.04, 0.44], "other_optical_frequencies_cm-1": [156, 170, 273, 273], "highest_polar_longitudinal_frequency_cm-1": 313}, "structure": {"cell": {"a": 4.036, "c": 13.072}, "sites": [["Ba", "2a", 0, 0, 0], ["Mn", "4d", 0, 0.5, 0.25], ["P", "4e", 0, 0, 0.3545]], "relaxed_in": "r²SCAN", "starting_structure": "a calculated one from the Materials Project"}, "ground_state": {"method": "r²SCAN", "program": "dft", "energy_above_hull_meV_per_atom": 0, "magnetic_order": "antiferromagnetic"}, "notes_on_the_results": {"notes": ["Perturbation theory here doesn't take r²SCAN with spin, so the crystal was relaxed again in PBEsol+U, with a U of 3.9 eV on Mn. These results are for that crystal, and the structure that is given is the one from which it began. The new cell is 2.4% larger, and its gap on the k-mesh is 0.57 eV.", "Of the 13.5 that the ions add to the mean permittivity, 6.95 comes from the vibration at 68 cm⁻¹ (kinetic energy 55% Ba, 31% Mn and 14% P), 3.04 from that at 263 cm⁻¹ (66% P and 34% Mn) and 3.04 from that at 106 cm⁻¹ (55% Ba, 24% Mn and 21% P). The polar vibrations' mean frequency, weighted by what each adds and taken over inverse squares, is 86 cm⁻¹.", "The lowest optical vibration's kinetic energy is 55% Ba, 31% Mn and 14% P, and the highest one's 59% P and 41% Mn.", "With so narrow a gap the electronic permittivity can be far off.", "Whether it has a gap depends on its magnetic state, since it is a metal in at least one other that was tried.", "The structure's symmetry forbids piezoelectricity.", "The remaining notes are on the crystal's structure and ground state.", "Without a U, the gap in r²SCAN of a compound with moments on an open d shell can be several times too narrow."]}, "run_times": {"this_property": ["PBEsol+U single point, 3 runs (5 atoms, spin-polarised): from 4 s (100 k-points) to 29 s (512 k-points) on 4 vCPUs, summing to 56 s.", "PBEsol+U relaxation (5 atoms, 200 k-points, spin-polarised, 6 steps): 23 s on 4 vCPUs (AMD EPYC).", "PBEsol+U single point with band energies, 2 runs (5 atoms, 400 k-points, spin-polarised): 12 s (bands at 9 k-points) and 36 s (bands at 112 k-points) on 4 vCPUs.", "PBEsol+U DFPT Γ-point phonons, permittivity and Born charges with their ground state (5 atoms, 400 k-points, 800-point k-mesh for the field's response in a reduced basis, spin-polarised): 4.4 min on 16 vCPUs (AMD EPYC).", "Together these used 78 vCPU-minutes."]}}